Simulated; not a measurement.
{"formula": "K2TlPaTe4", "space_group": "P2/m", "property": "Bader charges", "method": {"name": "r²SCAN+rVV10, with Bader's analysis of the density", "program": "our DFT code", "known_error": "In our tests on over 100 crystals, our DFT code's and VASP's mean charges of an element differed by 0.01 e in the median, and by about 0.3 e at most, in perchlorates, where our DFT code's match a calculation with all the electrons."}, "notes": ["Sites are numbered by element in the order of the structure's list, and are given only where an element's atoms differ by 0.05 e or more.", "A Bader charge is not an oxidation state: in a salt it's usually smaller, and in an alloy it also counts how the atoms share the space.", "Our own script averages the atoms' charges, and gives any maximum of the density on a bond between two like atoms of a non-metal or metalloid to those atoms.", "The values leave out spin–orbit coupling.", "The remaining notes are on the crystal's structure and ground state.", "Few compounds of Pa have been made, so a missing competing phase is likelier than usual.", "The ground state's two gaps alone don't show whether spin–orbit coupling has inverted the bands.", "Without spin–orbit coupling, a narrow gap in r²SCAN+rVV10 of a compound of Sb, Te, Hg or Tl can be too wide as well as too narrow.", "With spin–orbit coupling a gap in r²SCAN+rVV10 is usually too narrow, unless the bands are inverted, so it needn't be nearer the real one than the gap without."], "structure": {"cell": {"a": 8.23, "b": 4.587, "c": 8.335, "beta": 107.46}, "sites": [["K", "1a", 0, 0, 0], ["K", "1f", 0, 0.5, 0.5], ["Tl", "1e", 0.5, 0.5, 0], ["Pa", "1g", 0.5, 0, 0.5], ["Te", "2m", 0.2861, 0, 0.7244], ["Te", "2n", 0.2925, 0.5, 0.287]], "relaxed_in": "r²SCAN+rVV10", "starting_structure": "a calculated one from the Alexandria database"}, "values": {"mean_charges_e": {"K": 0.8, "Tl": 0.43, "Pa": 1.91, "Te": -0.98}, "charges_of_unlike_sites_e": {"K1": 0.83, "K2": 0.77, "Te1": -0.95, "Te2": -1.02}, "mean_basin_volumes_Å3": {"K": 23.2, "Tl": 31.5, "Pa": 22.9, "Te": 49.8}}, "ground_state": {"method": "r²SCAN+rVV10", "program": "our DFT code", "energy_above_hull_meV_per_atom": 13, "magnetic_order": "none"}, "run_times": {"this_property": ["Our DFT code, r²SCAN+rVV10 single point with Bader charges (8 atoms, 120 k-points): 45 s on 4 vCPUs (Intel Xeon)."]}}